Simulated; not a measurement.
{"material": "amorphous Hf₀.₆Ge₀.₄O₂ on 4H-SiC", "family": "amorphous insulators on GaN and silicon carbide", "design": {"channel": "4H-SiC", "host": "Hf", "guest": "Ge", "share": 0.4, "nitrogen": 0}, "what": "one periodic stack of amorphous Hf₀.₆Ge₀.₄O₂ and 4H-SiC(0001), with two interfaces", "formula": "Hf20C120Ge13H24O78Si120", "method": "Quenched from the melt with the learned potential PET-MAD, and partly relaxed in r²SCAN with the channel's inner planes held. The barriers use this stack's line-up, HSE06 edges for the channel, and dielectric-dependent PBE0 edges for the vibrating glass. The channel is two mirrored halves, whose backs are capped with hydrogen and face each other across a gap.", "check_against_measurements": {"summary": "Barriers for holes were compared with 18 photoemission values from three groups, mostly of simple oxides on GaN. A change of insulator within one group's values was 0.63 eV off, against 1.03 eV for predicting no change, but among the metal oxides alone it was hardly better than predicting no change. Barriers for electrons failed the same check (1.6 eV off, no better than no change), and oxynitrides, the interface's own dipole and the other properties are unchecked.", "properties": {"barrier for holes": {"bar": "missed, with an error in a change of 0.63 eV, where 0.5 was allowed and predicting no change gives 1.03", "least_change_taken_as_resolved": "0.65 eV"}}, "failed": {"barrier for electrons": "an error in a change of 1.63 eV, against a bar of 0.50 and 1.60 for predicting no change"}}, "known_limit": "Against 12 measured cases on GaN and SiC, ten of this method's conduction edges were within about 0.8 eV, as often high as low. MgO's was about 3 eV too low, and that of an oxide of Al and Ti 1.5 eV too high. So a change in the barrier for electrons between insulators was no better than predicting none.", "caveats": ["By our own rule, a cell is partly crystallised if its cations' strongest Bragg peak is over half a perfect crystal's. Glassy ones have 0.15 to 0.4 of it, and some lie between.", "The hybrid's gaps of these glasses can miss those of real films by about 2 eV either way. Silica's is 9.9 eV against a measured 8.9 (Afanas'ev and Stesmans, 2000), and MgO's barriers on GaN are 2.3 eV for holes and 0.1 for electrons, against a measured 1.2 and 2.8 (Supardan and colleagues, 2019)."], "against_photoemission": "This very pair wasn't compared. In the check's HfO₂ on 4H-SiC, the insulator's conduction edge over the channel's valence edge is 0.23 eV above one group's measured value, and the barrier for holes is 0.57 eV above one group's measured value. This design may miss by another amount.", "quench_ps": 13.8, "partly_crystallised": false, "strongest_bragg_peak_of_the_cations": 0.358, "barriers_ev": {"electrons": 0.674, "holes": 2.426}, "r2scan_gap_at_one_k_point_ev": 2.103, "largest_force_left_ev_angstrom": 0.425, "structure_from_learned_potential": {"lattice_angstrom": [[9.228, 5.328, 0.0], [-9.228, 5.328, 0.0], [0.0, 0.0, 45.202]], "sites_fractional": [["Si", 0.9992, 0.5009, 0.6072], ["Si", 0.166, 0.8347, 0.6064], ["Si", 0.9985, 0.9978, 0.6072], ["Si", 0.1647, 0.3339, 0.6078], ["Si", 0.3315, 0.6675, 0.6063], ["Si", 0.3317, 0.1687, 0.6069], ["Si", 0.4962, 0.5019, 0.6069], ["Si", 0.6631, 0.8328, 0.6069], ["Si", 0.503, 0.0057, 0.6081], ["Si", 0.6674, 0.334, 0.6068], ["Si", 0.832, 0.6681, 0.6071], ["Si", 0.833, 0.165, 0.6047], ["C", 0.165, 0.6673, 0.5926], ["C", 0.3346, 0.0033, 0.593], ["C", 0.1644, 0.167, 0.5931], ["C", 0.33, 0.4992, 0.5922], ["C", 0.4992, 0.8364, 0.5928], ["C", 0.4988, 0.3352, 0.5931], ["C", 0.6634, 0.6664, 0.5926], ["C", 0.8319, 0.9969, 0.5924], ["C", 0.6677, 0.1682, 0.5917], ["C", 0.8333, 0.5017, 0.5929], ["C", 0.9991, 0.8337, 0.5919], ["C", 0.0005, 0.3346, 0.5921], ["Si", 0.166, 0.6666, 0.551], ["Si", 0.3338, 0.0008, 0.5512], ["Si", 0.1661, 0.1666, 0.5511], ["Si", 0.3325, 0.4995, 0.5509], ["Si", 0.5, 0.8343, 0.5511], ["Si", 0.4997, 0.3336, 0.5511], ["Si", 0.6659, 0.6665, 0.551], ["Si", 0.833, 0.9988, 0.5508], ["Si", 0.6665, 0.1668, 0.5507], ["Si", 0.8335, 0.5003, 0.5512], ["Si", 0.9997, 0.8334, 0.5508], ["Si", 0.0005, 0.3339, 0.5508], ["C", 0.1667, 0.5, 0.5368], ["C", 0.3333, 0.8333, 0.5368], ["C", 0.1667, 1.0, 0.5368], ["C", 0.3333, 0.3333, 0.5368], ["C", 0.5, 0.6667, 0.5368], ["C", 0.5, 0.1667, 0.5368], ["C", 0.6667, 0.5, 0.5368], ["C", 0.8333, 0.8333, 0.5368], ["C", 0.6667, 1.0, 0.5368], ["C", 0.8333, 0.3333, 0.5368], ["C", 0.0, 0.6667, 0.5368], ["C", 0.0, 0.1667, 0.5368], ["Si", 0.1667, 0.5, 0.4949], ["Si", 0.3333, 0.8333, 0.4949], ["Si", 0.1667, 1.0, 0.4949], ["Si", 0.3333, 0.3333, 0.4949], ["Si", 0.5, 0.6667, 0.4949], ["Si", 0.5, 0.1667, 0.4949], ["Si", 0.6667, 0.5, 0.4949], ["Si", 0.8333, 0.8333, 0.4949], ["Si", 0.6667, 1.0, 0.4949], ["Si", 0.8333, 0.3333, 0.4949], ["Si", 0.0, 0.6667, 0.4949], ["Si", 0.0, 0.1667, 0.4949], ["C", 0.1667, 0.6667, 0.4809], ["C", 0.3333, 0.0, 0.4809], ["C", 0.1667, 0.1667, 0.4809], ["C", 0.3333, 0.5, 0.4809], ["C", 0.5, 0.8333, 0.4809], ["C", 0.5, 0.3333, 0.4809], ["C", 0.6667, 0.6667, 0.4809], ["C", 0.8333, 0.0, 0.4809], ["C", 0.6667, 0.1667, 0.4809], ["C", 0.8333, 0.5, 0.4809], ["C", 0.0, 0.8333, 0.4809], ["C", 0.0, 0.3333, 0.4809], ["Si", 0.1667, 0.6667, 0.4391], ["Si", 0.3333, 0.0, 0.4391], ["Si", 0.1667, 0.1667, 0.4391], ["Si", 0.3333, 0.5, 0.4391], ["Si", 0.5, 0.8333, 0.4391], ["Si", 0.5, 0.3333, 0.4391], ["Si", 0.6667, 0.6667, 0.4391], ["Si", 0.8333, 0.0, 0.4391], ["Si", 0.6667, 0.1667, 0.4391], ["Si", 0.8333, 0.5, 0.4391], ["Si", 0.0, 0.8333, 0.4391], ["Si", 0.0, 0.3333, 0.4391], ["C", 1.0, 0.5, 0.4253], ["C", 0.1667, 0.8333, 0.4253], ["C", 0.0, 0.0, 0.4253], ["C", 0.1667, 0.3333, 0.4253], ["C", 0.3333, 0.6667, 0.4253], ["C", 0.3333, 0.1667, 0.4253], ["C", 0.5, 0.5, 0.4253], ["C", 0.6667, 0.8333, 0.4253], ["C", 0.5, 1.0, 0.4253], ["C", 0.6667, 0.3333, 0.4253], ["C", 0.8333, 0.6667, 0.4253], ["C", 0.8333, 0.1667, 0.4253], ["Si", 1.0, 0.5, 0.3835], ["Si", 0.1667, 0.8333, 0.3835], ["Si", 0.0, 0.0, 0.3835], ["Si", 0.1667, 0.3333, 0.3835], ["Si", 0.3333, 0.6667, 0.3835], ["Si", 0.3333, 0.1667, 0.3835], ["Si", 0.5, 0.5, 0.3835], ["Si", 0.6667, 0.8333, 0.3835], ["Si", 0.5, 1.0, 0.3835], ["Si", 0.6667, 0.3333, 0.3835], ["Si", 0.8333, 0.6667, 0.3835], ["Si", 0.8333, 0.1667, 0.3835], ["C", 0.1667, 0.6667, 0.3695], ["C", 0.3333, 0.0, 0.3695], ["C", 0.1667, 0.1667, 0.3695], ["C", 0.3333, 0.5, 0.3695], ["C", 0.5, 0.8333, 0.3695], ["C", 0.5, 0.3333, 0.3695], ["C", 0.6667, 0.6667, 0.3695], ["C", 0.8333, 0.0, 0.3695], ["C", 0.6667, 0.1667, 0.3695], ["C", 0.8333, 0.5, 0.3695], ["C", 0.0, 0.8333, 0.3695], ["C", 0.0, 0.3333, 0.3695], ["H", 0.1667, 0.6667, 0.3458], ["H", 0.3333, 0.0, 0.3458], ["H", 0.1667, 0.1667, 0.3458], ["H", 0.3333, 0.5, 0.3458], ["H", 0.5, 0.8333, 0.3458], ["H", 0.5, 0.3333, 0.3458], ["H", 0.6667, 0.6667, 0.3458], ["H", 0.8333, 0.0, 0.3458], ["H", 0.6667, 0.1667, 0.3458], ["H", 0.8333, 0.5, 0.3458], ["H", 0.0, 0.8333, 0.3458], ["H", 0.0, 0.3333, 0.3458], ["Si", 0.9995, 0.5031, 1.0], ["Si", 0.1688, 0.8374, 0.0013], ["Si", 0.9957, 0.0022, 0.9989], ["Si", 0.1701, 0.3395, 0.0007], ["Si", 0.3376, 0.6704, 0.0003], ["Si", 0.3361, 0.1726, 0.998], ["Si", 0.5031, 0.5071, 0.9989], ["Si", 0.6667, 0.8365, 0.0011], ["Si", 0.5007, 0.0006, 0.0004], ["Si", 0.6672, 0.3329, 0.0002], ["Si", 0.8331, 0.6628, 0.9973], ["Si", 0.8328, 0.1648, 0.0002], ["C", 0.1688, 0.6685, 0.0138], ["C", 0.3358, 0.0051, 0.0137], ["C", 0.1665, 0.1677, 0.0129], ["C", 0.3376, 0.5051, 0.0147], ["C", 0.5005, 0.8354, 0.0148], ["C", 0.5018, 0.3381, 0.0131], ["C", 0.6713, 0.6701, 0.013], ["C", 0.8324, 0.001, 0.015], ["C", 0.6668, 0.1667, 0.0143], ["C", 0.8329, 0.501, 0.0139], ["C", 0.9975, 0.8331, 0.0125], ["C", 0.9989, 0.3347, 0.0134], ["Si", 0.1672, 0.6667, 0.0556], ["Si", 0.334, 0.0015, 0.0555], ["Si", 0.1668, 0.1665, 0.055], ["Si", 0.3345, 0.501, 0.0558], ["Si", 0.5, 0.8336, 0.0561], ["Si", 0.5, 0.3342, 0.055], ["Si", 0.6679, 0.667, 0.0551], ["Si", 0.8333, 0.0002, 0.056], ["Si", 0.6667, 0.1665, 0.0557], ["Si", 0.8331, 0.5005, 0.0555], ["Si", 0.9986, 0.8329, 0.0549], ["Si", 0.9995, 0.3335, 0.0554], ["C", 0.1667, 0.5, 0.0695], ["C", 0.3333, 0.8333, 0.0695], ["C", 0.1667, 1.0, 0.0695], ["C", 0.3333, 0.3333, 0.0695], ["C", 0.5, 0.6667, 0.0695], ["C", 0.5, 0.1667, 0.0695], ["C", 0.6667, 0.5, 0.0695], ["C", 0.8333, 0.8333, 0.0695], ["C", 0.6667, 1.0, 0.0695], ["C", 0.8333, 0.3333, 0.0695], ["C", 0.0, 0.6667, 0.0695], ["C", 0.0, 0.1667, 0.0695], ["Si", 0.1667, 0.5, 0.1114], ["Si", 0.3333, 0.8333, 0.1114], ["Si", 0.1667, 1.0, 0.1114], ["Si", 0.3333, 0.3333, 0.1114], ["Si", 0.5, 0.6667, 0.1114], ["Si", 0.5, 0.1667, 0.1114], ["Si", 0.6667, 0.5, 0.1114], ["Si", 0.8333, 0.8333, 0.1114], ["Si", 0.6667, 1.0, 0.1114], ["Si", 0.8333, 0.3333, 0.1114], ["Si", 0.0, 0.6667, 0.1114], ["Si", 0.0, 0.1667, 0.1114], ["C", 0.1667, 0.6667, 0.1254], ["C", 0.3333, 0.0, 0.1254], ["C", 0.1667, 0.1667, 0.1254], ["C", 0.3333, 0.5, 0.1254], ["C", 0.5, 0.8333, 0.1254], ["C", 0.5, 0.3333, 0.1254], ["C", 0.6667, 0.6667, 0.1254], ["C", 0.8333, 0.0, 0.1254], ["C", 0.6667, 0.1667, 0.1254], ["C", 0.8333, 0.5, 0.1254], ["C", 0.0, 0.8333, 0.1254], ["C", 0.0, 0.3333, 0.1254], ["Si", 0.1667, 0.6667, 0.1671], ["Si", 0.3333, 0.0, 0.1671], ["Si", 0.1667, 0.1667, 0.1671], ["Si", 0.3333, 0.5, 0.1671], ["Si", 0.5, 0.8333, 0.1671], ["Si", 0.5, 0.3333, 0.1671], ["Si", 0.6667, 0.6667, 0.1671], ["Si", 0.8333, 0.0, 0.1671], ["Si", 0.6667, 0.1667, 0.1671], ["Si", 0.8333, 0.5, 0.1671], ["Si", 0.0, 0.8333, 0.1671], ["Si", 0.0, 0.3333, 0.1671], ["C", 1.0, 0.5, 0.1809], ["C", 0.1667, 0.8333, 0.1809], ["C", 0.0, 0.0, 0.1809], ["C", 0.1667, 0.3333, 0.1809], ["C", 0.3333, 0.6667, 0.1809], ["C", 0.3333, 0.1667, 0.1809], ["C", 0.5, 0.5, 0.1809], ["C", 0.6667, 0.8333, 0.1809], ["C", 0.5, 1.0, 0.1809], ["C", 0.6667, 0.3333, 0.1809], ["C", 0.8333, 0.6667, 0.1809], ["C", 0.8333, 0.1667, 0.1809], ["Si", 1.0, 0.5, 0.2228], ["Si", 0.1667, 0.8333, 0.2228], ["Si", 0.0, 0.0, 0.2228], ["Si", 0.1667, 0.3333, 0.2228], ["Si", 0.3333, 0.6667, 0.2228], ["Si", 0.3333, 0.1667, 0.2228], ["Si", 0.5, 0.5, 0.2228], ["Si", 0.6667, 0.8333, 0.2228], ["Si", 0.5, 1.0, 0.2228], ["Si", 0.6667, 0.3333, 0.2228], ["Si", 0.8333, 0.6667, 0.2228], ["Si", 0.8333, 0.1667, 0.2228], ["C", 0.1667, 0.6667, 0.2368], ["C", 0.3333, 0.0, 0.2368], ["C", 0.1667, 0.1667, 0.2368], ["C", 0.3333, 0.5, 0.2368], ["C", 0.5, 0.8333, 0.2368], ["C", 0.5, 0.3333, 0.2368], ["C", 0.6667, 0.6667, 0.2368], ["C", 0.8333, 0.0, 0.2368], ["C", 0.6667, 0.1667, 0.2368], ["C", 0.8333, 0.5, 0.2368], ["C", 0.0, 0.8333, 0.2368], ["C", 0.0, 0.3333, 0.2368], ["H", 0.1667, 0.6667, 0.2604], ["H", 0.3333, 0.0, 0.2604], ["H", 0.1667, 0.1667, 0.2604], ["H", 0.3333, 0.5, 0.2604], ["H", 0.5, 0.8333, 0.2604], ["H", 0.5, 0.3333, 0.2604], ["H", 0.6667, 0.6667, 0.2604], ["H", 0.8333, 0.0, 0.2604], ["H", 0.6667, 0.1667, 0.2604], ["H", 0.8333, 0.5, 0.2604], ["H", 0.0, 0.8333, 0.2604], ["H", 0.0, 0.3333, 0.2604], ["O", 0.1677, 0.8304, 0.8063], ["O", 0.8205, 0.1448, 0.9639], ["Ge", 0.9768, 0.7218, 0.8079], ["O", 0.2384, 0.3468, 0.7498], ["Hf", 0.7828, 0.1192, 0.7253], ["O", 0.8081, 0.9617, 0.7033], ["Hf", 0.2054, 0.396, 0.8284], ["O", 0.9714, 0.0029, 0.9636], ["O", 0.8378, 0.2645, 0.7562], ["Ge", 0.492, 0.8347, 0.939], ["Ge", 0.8155, 0.7863, 0.8453], ["Hf", 0.9697, 0.3182, 0.6661], ["O", 0.9313, 0.1209, 0.9106], ["O", 0.4172, 0.7853, 0.7006], ["O", 0.8619, 0.359, 0.9187], ["O", 0.0118, 0.2686, 0.7075], ["O", 0.6792, 0.062, 0.8111], ["Ge", 0.1122, 0.2041, 0.727], ["O", 0.5094, 0.316, 0.6918], ["O", 0.3481, 0.1853, 0.9624], ["O", 0.1701, 0.8424, 0.966], ["O", 0.3003, 0.1729, 0.874], ["O", 0.1908, 0.828, 0.8623], ["O", 0.1738, 0.5365, 0.8029], ["Hf", 0.2164, 0.6735, 0.8819], ["O", 0.0238, 0.5016, 0.8687], ["O", 0.7818, 0.2508, 0.6899], ["O", 0.4047, 0.8546, 0.8016], ["O", 0.9986, 0.9882, 0.6436], ["O", 0.8135, 0.8412, 0.9194], ["O", 0.2048, 0.2834, 0.9135], ["O", 0.1665, 0.8448, 0.6418], ["O", 0.9913, 0.2664, 0.8097], ["O", 0.6626, 0.3262, 0.6421], ["Ge", 0.8254, 0.9893, 0.9395], ["O", 0.3357, 0.3174, 0.8217], ["O", 0.9689, 0.923, 0.8618], ["Ge", 0.2881, 0.5232, 0.7367], ["O", 0.3351, 0.4998, 0.6992], ["O", 0.5176, 0.0265, 0.6434], ["O", 0.8129, 0.2406, 0.8658], ["O", 0.9806, 0.0725, 0.749], ["O", 0.8283, 0.3779, 0.8174], ["O", 0.1283, 0.5339, 0.7448], ["Hf", 0.8004, 0.439, 0.862], ["O", 0.3382, 0.6668, 0.6415], ["Hf", 0.6752, 0.1813, 0.9345], ["Hf", 0.8178, 0.8127, 0.6726], ["O", 0.9992, 0.4884, 0.6432], ["O", 0.3585, 0.6833, 0.9637], ["Hf", 0.0193, 0.3335, 0.895], ["O", 0.5738, 0.0698, 0.7184], ["O", 0.2766, 0.8693, 0.744], ["O", 0.6994, 0.931, 0.7578], ["O", 0.3397, 0.8358, 0.9174], ["O", 0.8218, 0.6348, 0.9598], ["O", 0.5096, 0.5293, 0.9632], ["Ge", 0.4147, 0.2378, 0.8429], ["O", 0.8277, 0.6792, 0.6422], ["O", 0.3501, 0.0135, 0.6893], ["Hf", 0.9714, 0.4173, 0.7813], ["O", 0.4911, 0.6917, 0.915], ["O", 0.5064, 0.9942, 0.9638], ["Hf", 0.5957, 0.8571, 0.7968], ["O", 0.1989, 0.1689, 0.6975], ["Hf", 0.5754, 0.1843, 0.6755], ["Ge", 0.1911, 0.8582, 0.9287], ["Hf", 0.4805, 0.6906, 0.6729], ["Ge", 0.819, 0.207, 0.8276], ["Hf", 0.3763, 0.2253, 0.9184], ["O", 0.7016, 0.8634, 0.8373], ["O", 0.3218, 0.1747, 0.6436], ["Hf", 0.6708, 0.6349, 0.9213], ["O", 0.9959, 0.8497, 0.6948], ["O", 0.5933, 0.3567, 0.8532], ["Ge", 0.3259, 0.9002, 0.8342], ["O", 0.4147, 0.0866, 0.8281], ["O", 0.6606, 0.8444, 0.9646], ["O", 0.9994, 0.5179, 0.9643], ["O", 0.3983, 0.6752, 0.7585], ["O", 0.1817, 0.0068, 0.9168], ["O", 0.4771, 0.5011, 0.6432], ["O", 0.1735, 0.5171, 0.9151], ["Hf", 0.0818, 0.085, 0.8871], ["O", 0.6533, 0.9835, 0.9214], ["O", 0.5286, 0.1799, 0.9097], ["Hf", 0.3647, 0.344, 0.6743], ["Hf", 0.2347, 0.72, 0.7741], ["O", 0.8845, 0.6398, 0.8421], ["Ge", 0.3966, 0.9223, 0.7153], ["Hf", 0.5087, 0.6938, 0.8573], ["O", 0.4784, 0.4404, 0.9119], ["Hf", 0.1608, 0.9781, 0.6714], ["O", 0.6771, 0.6662, 0.8724], ["O", 0.8436, 0.1604, 0.6403], ["O", 0.2935, 0.5365, 0.863], ["O", 0.6738, 0.3212, 0.9644], ["O", 0.0553, 0.6906, 0.9143], ["O", 0.8681, 0.8017, 0.8057], ["Ge", 0.8318, 0.8748, 0.7405], ["O", 0.4833, 0.6472, 0.816], ["O", 0.0828, 0.2482, 0.8612], ["O", 0.6578, 0.8257, 0.6434], ["O", 0.1868, 0.3674, 0.9661], ["Ge", 0.9046, 0.542, 0.9347], ["O", 0.158, 0.3299, 0.6445], ["O", 0.4174, 0.8211, 0.8587], ["Hf", 0.3241, 0.4806, 0.9339], ["O", 0.9816, 0.6158, 0.7787], ["O", 0.6386, 0.672, 0.6917], ["O", 0.7801, 0.533, 0.9061]]}, "structure_after_r2scan": {"lattice_angstrom": [[9.228, 5.328, 0.0], [-9.228, 5.328, 0.0], [0.0, 0.0, 45.202]], "sites_fractional": [["Si", 0.998, 0.5022, 0.6061], ["Si", 0.1634, 0.8348, 0.6067], ["Si", 0.9962, 0.9979, 0.6066], ["Si", 0.1645, 0.3349, 0.6066], ["Si", 0.3297, 0.6679, 0.6057], ["Si", 0.3287, 0.1664, 0.6064], ["Si", 0.4953, 0.5025, 0.606], ["Si", 0.6605, 0.8334, 0.6055], ["Si", 0.5009, 0.0057, 0.6078], ["Si", 0.6649, 0.3342, 0.6059], ["Si", 0.8302, 0.6673, 0.6062], ["Si", 0.8319, 0.1665, 0.6047], ["C", 0.1639, 0.6689, 0.5928], ["C", 0.3321, 0.0018, 0.5933], ["C", 0.1627, 0.1665, 0.5932], ["C", 0.3295, 0.5004, 0.5921], ["C", 0.497, 0.8366, 0.5927], ["C", 0.496, 0.3343, 0.5932], ["C", 0.6629, 0.6671, 0.5925], ["C", 0.8304, 0.9981, 0.5926], ["C", 0.6661, 0.1682, 0.592], ["C", 0.8313, 0.5017, 0.5927], ["C", 0.9973, 0.8335, 0.5922], ["C", 0.9993, 0.3351, 0.5921], ["Si", 0.166, 0.6672, 0.5508], ["Si", 0.3333, 0.0003, 0.551], ["Si", 0.1658, 0.1664, 0.5508], ["Si", 0.3324, 0.4997, 0.5505], ["Si", 0.4996, 0.8344, 0.5508], ["Si", 0.4989, 0.3333, 0.5508], ["Si", 0.6658, 0.6665, 0.5506], ["Si", 0.8329, 0.9991, 0.5505], ["Si", 0.6664, 0.1667, 0.5505], ["Si", 0.8332, 0.5004, 0.5507], ["Si", 0.9996, 0.8333, 0.5506], ["Si", 0.0003, 0.3339, 0.5504], ["C", 0.1667, 0.5, 0.5368], ["C", 0.3333, 0.8333, 0.5368], ["C", 0.1667, 1.0, 0.5368], ["C", 0.3333, 0.3333, 0.5368], ["C", 0.5, 0.6667, 0.5368], ["C", 0.5, 0.1667, 0.5368], ["C", 0.6667, 0.5, 0.5368], ["C", 0.8333, 0.8333, 0.5368], ["C", 0.6667, 1.0, 0.5368], ["C", 0.8333, 0.3333, 0.5368], ["C", 0.0, 0.6667, 0.5368], ["C", 0.0, 0.1667, 0.5368], ["Si", 0.1667, 0.5, 0.4949], ["Si", 0.3333, 0.8333, 0.4949], ["Si", 0.1667, 1.0, 0.4949], ["Si", 0.3333, 0.3333, 0.4949], ["Si", 0.5, 0.6667, 0.4949], ["Si", 0.5, 0.1667, 0.4949], ["Si", 0.6667, 0.5, 0.4949], ["Si", 0.8333, 0.8333, 0.4949], ["Si", 0.6667, 1.0, 0.4949], ["Si", 0.8333, 0.3333, 0.4949], ["Si", 0.0, 0.6667, 0.4949], ["Si", 0.0, 0.1667, 0.4949], ["C", 0.1667, 0.6667, 0.4809], ["C", 0.3333, 0.0, 0.4809], ["C", 0.1667, 0.1667, 0.4809], ["C", 0.3333, 0.5, 0.4809], ["C", 0.5, 0.8333, 0.4809], ["C", 0.5, 0.3333, 0.4809], ["C", 0.6667, 0.6667, 0.4809], ["C", 0.8333, 0.0, 0.4809], ["C", 0.6667, 0.1667, 0.4809], ["C", 0.8333, 0.5, 0.4809], ["C", 0.0, 0.8333, 0.4809], ["C", 0.0, 0.3333, 0.4809], ["Si", 0.1667, 0.6667, 0.4391], ["Si", 0.3333, 0.0, 0.4391], ["Si", 0.1667, 0.1667, 0.4391], ["Si", 0.3333, 0.5, 0.4391], ["Si", 0.5, 0.8333, 0.4391], ["Si", 0.5, 0.3333, 0.4391], ["Si", 0.6667, 0.6667, 0.4391], ["Si", 0.8333, 0.0, 0.4391], ["Si", 0.6667, 0.1667, 0.4391], ["Si", 0.8333, 0.5, 0.4391], ["Si", 0.0, 0.8333, 0.4391], ["Si", 0.0, 0.3333, 0.4391], ["C", 1.0, 0.5, 0.4253], ["C", 0.1667, 0.8333, 0.4253], ["C", 0.0, 0.0, 0.4253], ["C", 0.1667, 0.3333, 0.4253], ["C", 0.3333, 0.6667, 0.4253], ["C", 0.3333, 0.1667, 0.4253], ["C", 0.5, 0.5, 0.4253], ["C", 0.6667, 0.8333, 0.4253], ["C", 0.5, 1.0, 0.4253], ["C", 0.6667, 0.3333, 0.4253], ["C", 0.8333, 0.6667, 0.4253], ["C", 0.8333, 0.1667, 0.4253], ["Si", 1.0, 0.5, 0.3835], ["Si", 0.1667, 0.8333, 0.3835], ["Si", 0.0, 0.0, 0.3835], ["Si", 0.1667, 0.3333, 0.3835], ["Si", 0.3333, 0.6667, 0.3835], ["Si", 0.3333, 0.1667, 0.3835], ["Si", 0.5, 0.5, 0.3835], ["Si", 0.6667, 0.8333, 0.3835], ["Si", 0.5, 1.0, 0.3835], ["Si", 0.6667, 0.3333, 0.3835], ["Si", 0.8333, 0.6667, 0.3835], ["Si", 0.8333, 0.1667, 0.3835], ["C", 0.1667, 0.6667, 0.3695], ["C", 0.3333, 0.0, 0.3695], ["C", 0.1667, 0.1667, 0.3695], ["C", 0.3333, 0.5, 0.3695], ["C", 0.5, 0.8333, 0.3695], ["C", 0.5, 0.3333, 0.3695], ["C", 0.6667, 0.6667, 0.3695], ["C", 0.8333, 0.0, 0.3695], ["C", 0.6667, 0.1667, 0.3695], ["C", 0.8333, 0.5, 0.3695], ["C", 0.0, 0.8333, 0.3695], ["C", 0.0, 0.3333, 0.3695], ["H", 0.1667, 0.6667, 0.3458], ["H", 0.3333, 0.0, 0.3458], ["H", 0.1667, 0.1667, 0.3458], ["H", 0.3333, 0.5, 0.3458], ["H", 0.5, 0.8333, 0.3458], ["H", 0.5, 0.3333, 0.3458], ["H", 0.6667, 0.6667, 0.3458], ["H", 0.8333, 0.0, 0.3458], ["H", 0.6667, 0.1667, 0.3458], ["H", 0.8333, 0.5, 0.3458], ["H", 0.0, 0.8333, 0.3458], ["H", 0.0, 0.3333, 0.3458], ["Si", 0.0008, 0.4991, 0.0002], ["Si", 0.1693, 0.8339, 0.0013], ["Si", 0.9973, 0.9991, 0.9991], ["Si", 0.171, 0.336, 0.0008], ["Si", 0.3385, 0.6671, 0.0004], ["Si", 0.3371, 0.1693, 0.9983], ["Si", 0.5051, 0.5041, 0.9997], ["Si", 0.6679, 0.8332, 0.0015], ["Si", 0.5016, 0.9974, 0.0004], ["Si", 0.6693, 0.3303, 0.9999], ["Si", 0.8351, 0.6607, 0.9981], ["Si", 0.8348, 0.1622, 0.0002], ["C", 0.1695, 0.6657, 0.0136], ["C", 0.3364, 0.0018, 0.0134], ["C", 0.1678, 0.1651, 0.0128], ["C", 0.3383, 0.5019, 0.0146], ["C", 0.5015, 0.8328, 0.0147], ["C", 0.5036, 0.3352, 0.0129], ["C", 0.6725, 0.6678, 0.0132], ["C", 0.8337, 0.9984, 0.0149], ["C", 0.6681, 0.1642, 0.0139], ["C", 0.8344, 0.4981, 0.0138], ["C", 0.9995, 0.8313, 0.0126], ["C", 0.0005, 0.332, 0.0134], ["Si", 0.1672, 0.666, 0.0556], ["Si", 0.3341, 0.0009, 0.0554], ["Si", 0.1669, 0.166, 0.055], ["Si", 0.3345, 0.5005, 0.0558], ["Si", 0.5, 0.8332, 0.0561], ["Si", 0.5004, 0.3337, 0.0551], ["Si", 0.6682, 0.6667, 0.0554], ["Si", 0.8334, 0.9998, 0.056], ["Si", 0.6668, 0.1661, 0.0556], ["Si", 0.8332, 0.4998, 0.0555], ["Si", 0.999, 0.8326, 0.0551], ["Si", 0.9996, 0.3328, 0.0555], ["C", 0.1667, 0.5, 0.0695], ["C", 0.3333, 0.8333, 0.0695], ["C", 0.1667, 1.0, 0.0695], ["C", 0.3333, 0.3333, 0.0695], ["C", 0.5, 0.6667, 0.0695], ["C", 0.5, 0.1667, 0.0695], ["C", 0.6667, 0.5, 0.0695], ["C", 0.8333, 0.8333, 0.0695], ["C", 0.6667, 1.0, 0.0695], ["C", 0.8333, 0.3333, 0.0695], ["C", 0.0, 0.6667, 0.0695], ["C", 0.0, 0.1667, 0.0695], ["Si", 0.1667, 0.5, 0.1114], ["Si", 0.3333, 0.8333, 0.1114], ["Si", 0.1667, 1.0, 0.1114], ["Si", 0.3333, 0.3333, 0.1114], ["Si", 0.5, 0.6667, 0.1114], ["Si", 0.5, 0.1667, 0.1114], ["Si", 0.6667, 0.5, 0.1114], ["Si", 0.8333, 0.8333, 0.1114], ["Si", 0.6667, 1.0, 0.1114], ["Si", 0.8333, 0.3333, 0.1114], ["Si", 0.0, 0.6667, 0.1114], ["Si", 0.0, 0.1667, 0.1114], ["C", 0.1667, 0.6667, 0.1254], ["C", 0.3333, 0.0, 0.1254], ["C", 0.1667, 0.1667, 0.1254], ["C", 0.3333, 0.5, 0.1254], ["C", 0.5, 0.8333, 0.1254], ["C", 0.5, 0.3333, 0.1254], ["C", 0.6667, 0.6667, 0.1254], ["C", 0.8333, 0.0, 0.1254], ["C", 0.6667, 0.1667, 0.1254], ["C", 0.8333, 0.5, 0.1254], ["C", 0.0, 0.8333, 0.1254], ["C", 0.0, 0.3333, 0.1254], ["Si", 0.1667, 0.6667, 0.1671], ["Si", 0.3333, 0.0, 0.1671], ["Si", 0.1667, 0.1667, 0.1671], ["Si", 0.3333, 0.5, 0.1671], ["Si", 0.5, 0.8333, 0.1671], ["Si", 0.5, 0.3333, 0.1671], ["Si", 0.6667, 0.6667, 0.1671], ["Si", 0.8333, 0.0, 0.1671], ["Si", 0.6667, 0.1667, 0.1671], ["Si", 0.8333, 0.5, 0.1671], ["Si", 0.0, 0.8333, 0.1671], ["Si", 0.0, 0.3333, 0.1671], ["C", 1.0, 0.5, 0.1809], ["C", 0.1667, 0.8333, 0.1809], ["C", 0.0, 0.0, 0.1809], ["C", 0.1667, 0.3333, 0.1809], ["C", 0.3333, 0.6667, 0.1809], ["C", 0.3333, 0.1667, 0.1809], ["C", 0.5, 0.5, 0.1809], ["C", 0.6667, 0.8333, 0.1809], ["C", 0.5, 1.0, 0.1809], ["C", 0.6667, 0.3333, 0.1809], ["C", 0.8333, 0.6667, 0.1809], ["C", 0.8333, 0.1667, 0.1809], ["Si", 1.0, 0.5, 0.2228], ["Si", 0.1667, 0.8333, 0.2228], ["Si", 0.0, 0.0, 0.2228], ["Si", 0.1667, 0.3333, 0.2228], ["Si", 0.3333, 0.6667, 0.2228], ["Si", 0.3333, 0.1667, 0.2228], ["Si", 0.5, 0.5, 0.2228], ["Si", 0.6667, 0.8333, 0.2228], ["Si", 0.5, 1.0, 0.2228], ["Si", 0.6667, 0.3333, 0.2228], ["Si", 0.8333, 0.6667, 0.2228], ["Si", 0.8333, 0.1667, 0.2228], ["C", 0.1667, 0.6667, 0.2368], ["C", 0.3333, 0.0, 0.2368], ["C", 0.1667, 0.1667, 0.2368], ["C", 0.3333, 0.5, 0.2368], ["C", 0.5, 0.8333, 0.2368], ["C", 0.5, 0.3333, 0.2368], ["C", 0.6667, 0.6667, 0.2368], ["C", 0.8333, 0.0, 0.2368], ["C", 0.6667, 0.1667, 0.2368], ["C", 0.8333, 0.5, 0.2368], ["C", 0.0, 0.8333, 0.2368], ["C", 0.0, 0.3333, 0.2368], ["H", 0.1667, 0.6667, 0.2604], ["H", 0.3333, 0.0, 0.2604], ["H", 0.1667, 0.1667, 0.2604], ["H", 0.3333, 0.5, 0.2604], ["H", 0.5, 0.8333, 0.2604], ["H", 0.5, 0.3333, 0.2604], ["H", 0.6667, 0.6667, 0.2604], ["H", 0.8333, 0.0, 0.2604], ["H", 0.6667, 0.1667, 0.2604], ["H", 0.8333, 0.5, 0.2604], ["H", 0.0, 0.8333, 0.2604], ["H", 0.0, 0.3333, 0.2604], ["O", 0.1849, 0.8216, 0.808], ["O", 0.8248, 0.1408, 0.9636], ["Ge", 0.9937, 0.7092, 0.8123], ["O", 0.2522, 0.35, 0.7487], ["Hf", 0.7858, 0.1543, 0.7206], ["O", 0.8007, 0.9848, 0.7033], ["Hf", 0.2186, 0.3815, 0.8294], ["O", 0.9727, 0.9953, 0.9636], ["O", 0.8544, 0.2581, 0.7563], ["Ge", 0.497, 0.8279, 0.9397], ["Ge", 0.8229, 0.7677, 0.8474], ["Hf", 0.9806, 0.33, 0.6642], ["O", 0.9375, 0.1085, 0.9107], ["O", 0.419, 0.7954, 0.7004], ["O", 0.8644, 0.3498, 0.9153], ["O", 0.0154, 0.2743, 0.7066], ["O", 0.7082, 0.0385, 0.8053], ["Ge", 0.1223, 0.2162, 0.726], ["O", 0.5031, 0.3172, 0.691], ["O", 0.3523, 0.1806, 0.9624], ["O", 0.1665, 0.8313, 0.9657], ["O", 0.308, 0.161, 0.8741], ["O", 0.2029, 0.8151, 0.8625], ["O", 0.1891, 0.523, 0.8023], ["Hf", 0.2231, 0.6582, 0.8824], ["O", 0.035, 0.4836, 0.8676], ["O", 0.7864, 0.276, 0.6877], ["O", 0.4231, 0.8389, 0.8029], ["O", 0.9936, 0.9871, 0.6439], ["O", 0.8137, 0.8307, 0.9193], ["O", 0.2103, 0.2742, 0.9135], ["O", 0.1579, 0.8483, 0.6428], ["O", 0.0043, 0.2551, 0.8101], ["O", 0.6578, 0.3288, 0.6414], ["Ge", 0.8276, 0.9798, 0.9398], ["O", 0.3459, 0.3004, 0.8218], ["O", 0.9776, 0.9066, 0.8628], ["Ge", 0.3019, 0.529, 0.7369], ["O", 0.3381, 0.5035, 0.6982], ["O", 0.5133, 0.0266, 0.6437], ["O", 0.8159, 0.2168, 0.8646], ["O", 0.0158, 0.0665, 0.7478], ["O", 0.8305, 0.3544, 0.8171], ["O", 0.1443, 0.5385, 0.7446], ["Hf", 0.8076, 0.4168, 0.8657], ["O", 0.3342, 0.6679, 0.6414], ["Hf", 0.6802, 0.1746, 0.9348], ["Hf", 0.8046, 0.8097, 0.6686], ["O", 1.0, 0.495, 0.6424], ["O", 0.362, 0.6763, 0.9637], ["Hf", 0.0308, 0.3198, 0.8958], ["O", 0.5717, 0.0794, 0.7174], ["O", 0.2871, 0.8697, 0.7468], ["O", 0.7359, 0.8538, 0.7582], ["O", 0.3436, 0.8252, 0.9176], ["O", 0.8251, 0.6311, 0.9604], ["O", 0.5148, 0.5261, 0.9635], ["Ge", 0.4269, 0.2242, 0.8438], ["O", 0.8251, 0.6775, 0.6422], ["O", 0.336, 0.0107, 0.6908], ["Hf", 0.9819, 0.4073, 0.7843], ["O", 0.4957, 0.6832, 0.9149], ["O", 0.5091, 0.9888, 0.9635], ["Hf", 0.6085, 0.8213, 0.7965], ["O", 0.1948, 0.1737, 0.6953], ["Hf", 0.5704, 0.1895, 0.6739], ["Ge", 0.1948, 0.8455, 0.9288], ["Hf", 0.473, 0.6948, 0.6727], ["Ge", 0.8245, 0.1839, 0.8266], ["Hf", 0.3832, 0.2165, 0.9188], ["O", 0.7083, 0.8444, 0.8379], ["O", 0.314, 0.1656, 0.644], ["Hf", 0.6746, 0.6245, 0.9245], ["O", 0.965, 0.8671, 0.7021], ["O", 0.6049, 0.345, 0.854], ["Ge", 0.3458, 0.8893, 0.8358], ["O", 0.4354, 0.0756, 0.8294], ["O", 0.6621, 0.8374, 0.9646], ["O", 0.9977, 0.5022, 0.964], ["O", 0.4192, 0.6773, 0.7586], ["O", 0.1887, 0.9958, 0.9167], ["O", 0.4799, 0.5055, 0.6428], ["O", 0.1785, 0.5062, 0.9154], ["Hf", 0.088, 0.0708, 0.8877], ["O", 0.6574, 0.9761, 0.9213], ["O", 0.535, 0.1718, 0.9092], ["Hf", 0.3624, 0.3482, 0.6723], ["Hf", 0.2476, 0.7144, 0.7764], ["O", 0.8953, 0.62, 0.8452], ["Ge", 0.3945, 0.9277, 0.7165], ["Hf", 0.5193, 0.681, 0.8599], ["O", 0.484, 0.4311, 0.9128], ["Hf", 0.1557, 0.9835, 0.6716], ["O", 0.6851, 0.6508, 0.8737], ["O", 0.8465, 0.1673, 0.6408], ["O", 0.3041, 0.5238, 0.8634], ["O", 0.6804, 0.3187, 0.9638], ["O", 0.0593, 0.678, 0.9142], ["O", 0.8807, 0.7827, 0.8083], ["Ge", 0.8671, 0.9147, 0.7312], ["O", 0.4929, 0.6269, 0.8176], ["O", 0.093, 0.2352, 0.8614], ["O", 0.6535, 0.8278, 0.6427], ["O", 0.1881, 0.3589, 0.9659], ["Ge", 0.9071, 0.5336, 0.9354], ["O", 0.1614, 0.3338, 0.6439], ["O", 0.4315, 0.8104, 0.86], ["Hf", 0.3294, 0.4717, 0.9349], ["O", 0.9984, 0.6066, 0.782], ["O", 0.6406, 0.6898, 0.6926], ["O", 0.7811, 0.5212, 0.9075]]}, "definitions": "The barrier for holes is the channel's valence edge less the insulator's, and that for electrons is the insulator's conduction edge less the channel's. By our own rule, the glass's valence edge passes over one filled level for every 20 anions, which in oxides usually puts it 0.2 to 0.7 eV under the highest, and with nitrogen can put it further. Its conduction edge passes over up to as many empty levels that are spread over fewer than ten atoms.", "run_times": ["r²SCAN and HSE06 on the channel's crystal (8 atoms): 8 s on 16 vCPUs (Intel Xeon).", "melt, quench and vibrations of the glass with PET-MAD, 6 runs (105 atoms): 2,201 to 2,334 s each on 4 vCPUs (AMD EPYC).", "r²SCAN relaxation of the glass in the DFT code, 6 runs (105 atoms): 218 to 777 s each on 16 vCPUs (AMD EPYC, Intel Xeon).", "levels of the glass in the DFT code, once with HSE06 and twice with dielectric-dependent PBE0, 6 runs (105 atoms): 454 to 1,635 s each on 16 vCPUs (AMD EPYC, Intel Xeon).", "melt and quench of the insulator on the channel with PET-MAD, 10 runs (279 atoms): 1,330 to 20,921 s each on 16 vCPUs (AMD EPYC).", "r²SCAN relaxation of the stack in the DFT code, 10 runs (375 atoms): 250 to 1,006 s each on 16 vCPUs (AMD EPYC, Intel Xeon)."]}